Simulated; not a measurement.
{"formula": "EuIrSi3", "space_group": "I4mm", "property": "relaxed structure and formation energy", "method": {"name": "r²SCAN", "program": "dft", "known_error": "On alloys and other crystals with few anions or none in our tests, it missed measured formation enthalpies by 0.05 eV per atom and volumes by 1.5% on average. Its competing phases and elements may have used one too. Put on one zero, their energies agreed within 0.13 meV per atom in nine of ten, but about one magnetic run in fifty ended in another state."}, "notes": ["A learned potential took the relaxation's first steps, and DFT finished it. No distortion of lower symmetry was looked for, except any that an order of spins or orbitals brings, so the crystal may be unstable against one.", "The values with spin–orbit coupling rest on a further run, with no atom moved and the spins started along c. All the others leave it out.", "The hull is built from a list of measured and predicted phases of these elements, in the same method. Most of those were relaxed by a learned potential and then loosely by DFT, which in a few left the potential's cell as it was.", "In our tests the cohesive energies of 22 transition metals missed by 0.4 eV per atom on average, and a compound carries its elements' errors in proportion.", "The states at the Fermi level are averaged over about 0.1 eV.", "A label such as Si1 counts that element's sites, in the structure's order.", "The formation energy is relative to distorted bcc Eu (antiferromagnetic in r²SCAN), fcc Ir and diamond Si.", "Our list of phases has no other structure of this formula, so none was compared.", "r²SCAN puts Eu's filled 4f levels too high, which narrows the gap of a compound of divalent Eu or closes it, and its volume can be 5% too small. It also binds trivalent Eu too weakly, by about 0.6 eV for each Eu atom beyond its usual error, in our test against measurement.", "r²SCAN can choose the wrong magnetic order in a metal."], "structure": {"cell": {"a": 4.224, "c": 9.862}, "sites": [["Eu", "2a", 0, 0, 0], ["Ir", "2a", 0, 0, 0.3468], ["Si", "2a", 0, 0, 0.586], ["Si", "4b", 0, 0.5, 0.2379]], "relaxed_in": "r²SCAN", "before_relaxation": {"source": "a calculated one from the Materials Project", "space_group": "I4mm", "cell": {"a": 4.256, "c": 9.96}, "sites": [["Eu", "2a", 0, 0, 0], ["Ir", "2a", 0, 0, 0.3465], ["Si", "2a", 0, 0, 0.5861], ["Si", "4b", 0, 0.5, 0.2369]]}}, "values": {"formation_energy_eV_per_atom": -0.769, "energy_above_hull_meV_per_atom": 0, "cohesive_energy_eV_per_atom": 5.43, "band_gap_eV": 0.0, "states_at_fermi_level_per_eV_per_atom": 0.45, "unenhanced_sommerfeld_coefficient_mJ_per_K2_per_mol_of_atoms": 1.05, "density_g_per_cm3": 8.09, "volume_Å3_per_atom": 17.6, "magnetic_order": "antiferromagnetic", "kind_of_order_is_decided_in_this_method": true, "net_moment_μB_per_formula_unit": 0.0, "formation_energy_with_spin_orbit_eV_per_atom": -0.77, "band_gap_with_spin_orbit_eV": 0.0, "states_at_fermi_level_with_spin_orbit_per_eV_per_atom": 0.57, "dimensions_of_bonding": 3, "is_polar": true, "nearest_neighbours_Å": {"Ir–Si": 2.36, "Eu–Si": 3.11}, "neighbours": {"Eu": "12 Si (4 at 3.11, 4 at 3.16 and 4 at 3.34 Å) and 5 Ir (4 at 3.35 and 1 at 3.42 Å)", "Ir": "5 Si (1 at 2.36 and 4 at 2.37 Å) and 5 Eu (4 at 3.35 and 1 at 3.42 Å)", "Si1": "1 Ir at 2.36 Å, 4 Si at 2.59 Å and 4 Eu at 3.11 Å", "Si2": "2 Ir at 2.37 Å, 2 Si at 2.59 Å and 4 Eu (2 at 3.16 and 2 at 3.34 Å) [4 more Si at 2.99 Å]"}, "lowest_mixture_of_other_formulas": [{"formula": "EuIr3Si7", "space_group": "R-3c", "share_of_atoms": 0.367, "formation_energy_eV_per_atom": -0.675, "structure_is_by_analogy": true}, {"formula": "Eu2Ir3Si5", "space_group": "Ibam", "share_of_atoms": 0.333, "formation_energy_eV_per_atom": -0.903, "structure_is_by_analogy": true}, {"formula": "EuSi2", "space_group": "I4_1/amd", "share_of_atoms": 0.3, "formation_energy_eV_per_atom": -0.571, "structure_is_from": "the Materials Project"}], "energy_above_that_mixture_meV_per_atom": -50}, "measured": ["The measured magnetic order of its Eu atoms is antiferromagnetic, in a commensurate pattern, at 4.2 K, by magnetisation and Mössbauer spectroscopy, on a polycrystal (Maurya et al., arXiv:1502.00285, 2015).", "The measured Néel temperature of its Eu atoms is 51.8 K, by heat capacity, on a polycrystal (Maurya et al., arXiv:1502.00285, 2015).", "The measured Weiss temperature is −17 K, from the magnetic susceptibility, on a polycrystal (Maurya et al., arXiv:1502.00285, 2015).", "The measured effective moment of the f ion is 7.7 μB, from the magnetic susceptibility, on a polycrystal (Maurya et al., arXiv:1502.00285, 2015).", "The measured hyperfine field of its Eu atoms is 52.6 T, at 4.2 K, by Mössbauer spectroscopy, on a polycrystal (Maurya et al., arXiv:1502.00285, 2015).", "The measured isomer shift of its Eu atoms is −7.92 ± 0.05 mm/s, against EuF₃, at 4.2 K, by Mössbauer spectroscopy, on a polycrystal (Maurya et al., arXiv:1502.00285, 2015).", "A real order can be non-collinear, or repeat over a longer distance than any of the few arrangements that are calculated."], "notes_on_the_results": {"notes": ["The relaxed crystal is itself among the listed phases, one from the Materials Project, and the Materials Project or the COD lists a sample in its space group."]}, "run_times": {"relaxation_and_ground_state": ["r²SCAN single point, 6 runs (spin-polarised): from 10 s (5 atoms, 128 k-points) to 28 s (10 atoms, 486 k-points) on 4 vCPUs (AMD EPYC), summing to 2.0 min.", "r²SCAN single point (10 atoms, 256 k-points, spin-polarised, light settings): 15 s on 16 vCPUs (AMD EPYC).", "r²SCAN relaxation (5 atoms, 512 k-points, spin-polarised, 5 steps): 12 s on 16 vCPUs (AMD EPYC).", "r²SCAN single point with band energies (10 atoms, 486 k-points, bands at 126 k-points, spin-polarised): 25 s on 16 vCPUs (AMD EPYC).", "r²SCAN single point with density of states (10 atoms, 147 k-points, 1,176-point k-mesh for the density of states, spin-polarised): 16 s on 16 vCPUs (AMD EPYC).", "r²SCAN+SOC single point with density of states (10 atoms, 147 k-points, 1,176-point k-mesh for the density of states): 90 s on 16 vCPUs (AMD EPYC).", "Together these used 50 vCPU-minutes."]}}